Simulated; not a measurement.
{"formula": "MnZr(BO3)2", "space_group": "R-3", "property": "effective masses", "method": {"name": "r²SCAN+U without spin–orbit coupling or phonons, as the bare bands' conductivity masses, averaged over each edge's carriers at 300 K", "program": "The DFT code and BoltzTraP2 26.3.1"}, "notes": ["A carrier's mass is the harmonic mean over directions.", "The distance to the next band is the least at one k-point, among the states within 0.1 eV of the edge.", "The masses are averaged over magnetic domains.", "The moments are held in their order, which a real crystal may have lost at 300 K. Another order, even of nearly the same energy, can halve or double a heavy mass.", "These masses can depend strongly on the U, and with the same U two codes differed by a quarter in one of our tests. Real carriers in such a crystal may hop as small polarons, which are left out.", "The remaining notes are on the crystal's structure and ground state.", "In our tests on oxides of divalent Mn or Ni, the gap in r²SCAN with a U was mostly too narrow, by up to 1.8 eV.", "r²SCAN+U can choose the wrong magnetic order, or give one to a crystal that really has none."], "caution": "Some of these results are doubtful; see the notes after them.", "structure": {"cell": {"a": 4.829, "c": 15.471}, "sites": [["Mn", "3a", 0, 0, 0], ["Zr", "3b", 0, 0, 0.5], ["B", "6c", 0, 0, 0.2487], ["O", "18f", 0.0137, 0.2917, 0.2478]], "relaxed_in": "r²SCAN+U (U = 1.7 eV on Mn)", "starting_structure": "a calculated one from the Open Quantum Materials Database"}, "values": {"electron_mass_mₑ": 4.0, "electron_masses_by_direction_mₑ": {"in the ab plane": 2.9, "along c": 16}, "electron_density_of_states_mass_mₑ": 8.8, "effective_density_of_conduction_states_at_300_K_per_cm3": 6.5e+20, "distance_to_the_next_conduction_band_of_its_spin_eV": 0.03, "hole_mass_mₑ": 3.8, "hole_masses_by_direction_mₑ": {"in the ab plane": 3.5, "along c": 4.8}, "hole_density_of_states_mass_mₑ": 5.3, "effective_density_of_valence_states_at_300_K_per_cm3": 3.1e+20, "distance_to_the_next_valence_band_of_its_spin_eV": 0.04}, "ground_state": {"method": "r²SCAN+U", "program": "dft", "energy_above_hull_meV_per_atom": 9, "magnetic_order": "antiferromagnetic"}, "notes_on_the_results": {"notes": ["The magnetic cell is twice as large as the crystal's primitive cell. That folds the bands, so the next band can be the same one, brought from another wavevector."], "on_the_method": {"known_error": "We have no test on magnets or on bands as narrow as its electrons' and holes', whose masses depend strongly on the functional and the U, and whose real carriers often hop as small polarons."}}, "run_times": {"this_property": ["r²SCAN+U single point with band energies, 6 runs (20 atoms, 256 k-points, spin-polarised): from 24 s (bands at 1 k-point) to 54 s (bands at 320 k-points) on 16 vCPUs (AMD EPYC), summing to 4.0 min.", "BoltzTraP2, band interpolation and Boltzmann transport (20 atoms, 12 bands, 456 irreducible k-points): 12 s on 4 vCPUs (AMD EPYC).", "Together these used 64 vCPU-minutes."]}}